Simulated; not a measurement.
{"formula": "La2AgP2O", "space_group": "C2/m", "property": "surface energy and band edges", "of": {"face": "(0 1 0)", "termination": "La2AgP2O, with La2AgP2O at 2.17 Å beneath it as cut"}, "method": {"name": "r²SCAN on a slab, with HSE06 for the band edges that are marked so", "program": "dft", "known_error": "In our tests on ten faces, ionisation energies were on average 0.4 eV off in HSE06 and 0.8 in r²SCAN, and up to 1.1 and 1.7 too low (MgO), and seven faces' affinities 0.3 and 0.4 eV off on average, and up to 0.9 and 1.2; the surface energy is untested."}, "notes": ["The cut breaks 13.6 La–P (3.04 to 3.35 Å), 3.4 Ag–P (2.47 Å) and 3.4 La–O (2.41 Å) bonds per nm², besides 6.8 La–Ag (3.33 to 3.38 Å) contacts, for the two new faces together.", "The slab is bare and stoichiometric. A learned potential (PET-OMat) chose its cut and starting positions, from which r²SCAN relaxed it, with its middle held. A reconstruction may have been missed.", "The remaining notes are on the crystal's structure and ground state.", "r²SCAN puts Cu's and Ag's filled d levels too high, so such a compound's gap is typically 0.6 to 1.1 eV too narrow, and can close."], "caution": "Some of these results are doubtful; see the notes after them.", "values": {"surface_energy_J_per_m2": 1.04, "ionisation_energy_eV": 3.41, "electron_affinity_eV": 3.06, "ionisation_energy_hse06_eV": 3.55, "electron_affinity_hse06_eV": 2.98, "gap_at_face_eV": 0.35, "tensile_surface_stress_averaged_over_directions_N_per_m": 1.2, "outer_atoms_move_out_from_slab_middle_A": {"La": {"least": -0.28, "greatest": -0.12}, "O": -0.1, "Ag": 0.74, "P": {"least": -0.13, "greatest": 0.31}}}, "structure": {"cell": {"a": 15.312, "b": 4.34, "c": 10.157, "beta": 131.01}, "sites": [["La", "4i", 0.1339, 0, 0.3119], ["La", "4i", 0.1726, 0, 0.7307], ["Ag", "4i", 0.4109, 0, 0.1223], ["P", "4i", 0.1517, 0, 0.0312], ["P", "4i", 0.454, 0, 0.55], ["O", "4i", 0.278, 0, 0.6286]], "relaxed_in": "r²SCAN", "starting_structure": "a calculated one, made by putting other elements into a structure from the Materials Project or the Crystallography Open Database and relaxing it with the learned potential PET-OMat", "slab": {"atoms": 96, "thickness_A": 17.4, "surface_cell": {"a": 10.16, "b": 11.55, "gamma": 89.5}}}, "ground_state": {"method": "r²SCAN", "program": "dft", "energy_above_hull_meV_per_atom": 6, "magnetic_order": "none"}, "notes_on_the_results": {"notes": ["Relaxing forms new Ag–P bonds of 2.44 Å in place of severed ones.", "It moves Ag atoms by up to 1.8 Å, so the values are of a face that has rearranged, and may no longer end as it was cut."]}, "run_times": {"this_property": ["The learned potential PET-OMat, first guess at the structure, which DFT may not use (12 atoms): 6 s on 4 vCPUs (Intel Xeon).", "The learned potential PET-OMat, screening and relaxations of candidate slabs, 3 runs (at most 128 atoms): from 40 s (1 face) to 5.3 min (14 faces) on 16 vCPUs, summing to 6.8 min.", "r²SCAN relaxation in a fixed cell, 7 runs (cell with vacuum): from 40 s (24 atoms, 18 k-points, 6 steps) to 3.1 min (96 atoms, 6 k-points, 7 steps) on 16 vCPUs (Intel Xeon), summing to 12 min.", "r²SCAN single point, 13 runs: from 17 s (24 atoms, 15 k-points, cell with vacuum) to 2.8 min (36 atoms, 91 k-points, cell with vacuum) on 16 vCPUs (Intel Xeon), summing to 16 min.", "r²SCAN single point, 2 runs (12 atoms): 37 s (154 k-points) and 42 s (140 k-points) on 4 vCPUs (Intel Xeon).", "r²SCAN single point with band energies, 2 runs (bands at 14 k-points, cell with vacuum): 2.5 min (72 atoms, 14 k-points) and 2.7 min (96 atoms, 9 k-points) on 16 vCPUs (Intel Xeon).", "r²SCAN single point with band energies, 2 runs (12 atoms, bands at 1 k-point): 19 s (72 k-points) and 19 s (81 k-points) on 4 vCPUs (Intel Xeon).", "HSE06 single point with band energies (12 atoms, 72 k-points, bands at 3 k-points): 51 s on 16 vCPUs (Intel Xeon).", "HSE06 single point (12 atoms, 72 k-points): 4.2 min on 16 vCPUs (AMD EPYC).", "HSE06 single point, 3 runs (cell with vacuum): from 3.0 min (24 atoms, 15 k-points) to 6.8 min (48 atoms, 4 k-points) on 16 vCPUs (Intel Xeon), summing to 13 min.", "Together these used 16 vCPU-hours.", "These runs were for 4 cuts of its faces together."]}}